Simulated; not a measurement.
{"formula": "NbIrSn", "space_group": "F-43m", "property": "Mössbauer parameters", "of": {"nucleus": "119Sn"}, "method": {"name": "r²SCAN", "program": "dft", "known_error": "In our tests its isomer shifts missed 27 measured ones by 0.12 mm/s on average, and its splittings were typically a quarter off, and too large for tin(II)."}, "notes": ["The parameters are for atoms at rest. Velocities are for the γ ray of 23.87 keV.", "The isomer shift is against CaSnO₃ or SnO₂, from the density at the nucleus by a straight line that is fitted to the measured shifts of 27 sites. How well it ranks similar crystals hasn't been tested.", "The values leave out spin–orbit coupling.", "The remaining notes are on the crystal's structure and ground state.", "In an intermetallic compound, boride, carbide or silicide of a transition metal, the gap in r²SCAN can be too wide as well as too narrow."], "structure": {"cell": {"a": 6.202}, "sites": [["Nb", "4a", 0, 0, 0], ["Ir", "4c", 0.25, 0.25, 0.25], ["Sn", "4b", 0.5, 0.5, 0.5]], "relaxed_in": "r²SCAN", "starting_structure": "a calculated one from the Alexandria database"}, "values": {"sites": {"Sn": {"isomer_shift_mm_per_s": 1.36, "quadrupole_splitting_mm_per_s": 0}}}, "ground_state": {"method": "r²SCAN", "program": "dft", "energy_above_hull_meV_per_atom": 0, "magnetic_order": "none"}, "notes_on_the_results": {"notes": ["By Löwdin's projections, Sn's valence shell holds 1.32 s and 3.00 p electrons. These counts move charge from anions to cations, so they compare only between sites with like neighbours, and to about 0.03 electron. In a few test crystals an s electron was worth about +3.6 mm/s of shift, and a p electron −0.4."]}, "run_times": {"this_property": ["r²SCAN single point with electric field gradients (3 atoms, 9×9×9 k-mesh): 3 s on 4 vCPUs (AMD EPYC).", "r²SCAN single point (3 atoms, 9×9×9 k-mesh): 3 s on 4 vCPUs (AMD EPYC).", "Together these used 24 vCPU-seconds."]}}